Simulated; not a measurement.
{"formula": "Y(CO3)2", "space_group": "I-42d", "property": "electric field gradients and quadrupole couplings", "method": {"name": "r²SCAN", "program": "dft", "known_error": "In our tests on 74 crystals, none a known magnet or with a U, 83 quadrupole couplings lay typically 10% from the measured ones, but small ones can be far off, and in four salts with nearly degenerate d orbitals Fe's Mössbauer splittings were mostly 1.6 to 3 times too large."}, "notes": ["The gradients are for atoms at rest. Vzz is the tensor's principal value of largest size. A coupling is the size of eQVzz/h, for the isotope's tabulated quadrupole moment Q (Stone, IAEA, INDC(NDS)-0833, 2021). A site's number counts its element's sites in the structure's order.", "The gradients are those of the magnetic state, whose order, uneven filling of the orbitals or slight distortion can give a site a gradient or an asymmetry that the structure's symmetry forbids. Where it makes a site's atoms differ, the largest is given. An NQR line leaves out the hyperfine field of that order, which would split it.", "The remaining notes are on the crystal's structure and ground state.", "Without a U, r²SCAN can turn an insulating oxide or halide with moments into a metal.", "r²SCAN can give a metal moments that are too large, or that the real one lacks, and can choose the wrong order."], "caution": "Some of these results are doubtful; see the notes after them.", "structure": {"cell": {"a": 7.811, "c": 6.809}, "sites": [["Y", "4a", 0, 0, 0], ["C", "8d", 0.3127, 0.25, 0.125], ["O", "8d", 0.1482, 0.25, 0.125], ["O", "16e", 0.1058, 0.1436, 0.7291]], "relaxed_in": "r²SCAN", "starting_structure": "a calculated one from the Alexandria database"}, "values": {"sites": {"Y": {"Vzz_1e21_V_per_m2": -5.82, "asymmetry": 0.0}, "C": {"Vzz_1e21_V_per_m2": 2.67, "asymmetry": 0.05}, "O1": {"Vzz_1e21_V_per_m2": 10.8, "asymmetry": 0.34, "Vzz_axis": "at right angles to c (towards a neighbouring C)", "isotope": "17O", "quadrupole_coupling_size_MHz": 6.68, "highest_NQR_line_MHz": 1.96}, "O2": {"Vzz_1e21_V_per_m2": 10.0, "asymmetry": 0.01, "Vzz_axis": "towards a neighbouring C", "isotope": "17O", "quadrupole_coupling_size_MHz": 6.21, "highest_NQR_line_MHz": 1.86}}}, "ground_state": {"method": "r²SCAN", "program": "dft", "energy_above_hull_meV_per_atom": 128, "magnetic_order": "ferromagnetic", "kind_of_order_is_decided_in_this_method": false}, "notes_on_the_results": {"notes": ["By Löwdin's projections, O1's p orbital along the axis of Vzz holds 1.44 electrons, and the two across it 1.70 each on average; O2's p orbital along the axis of Vzz holds 1.45 electrons, and the two across it 1.66 each on average. These counts move charge from anions to cations, so they compare only between sites with like neighbours, and to about 0.03 electron. In our tests such counts followed large changes of a gradient, but not always those of about 10%.", "At Y and C, a coarser mesh of k-points may change the gradient by up to a quarter, or by 0.04 × 10²¹ V/m² where it is small.", "The remaining notes are on the crystal's structure and ground state.", "The magnetic order is undecided, since a rougher run with opposed spins, which are slight within the atomic spheres, ended near or below parallel spins and wasn't followed up."]}, "run_times": {"this_property": ["r²SCAN single point with electric field gradients, 2 runs (18 atoms, spin-polarised): 34 s (8×8×8 k-mesh) and 45 s (864 k-points) on 16 vCPUs (AMD EPYC).", "r²SCAN single point (18 atoms, 8×8×8 k-mesh, spin-polarised): 32 s on 16 vCPUs (AMD EPYC).", "Together these used 30 vCPU-minutes."]}}